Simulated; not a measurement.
{"formula": "Ag2FeGeS4", "space_group": "I-4", "property": "refractive index and optical absorption", "method": {"name": "r²SCAN by independent particles, moved to HSE06's gap, without excitons, local fields, phonons or spin–orbit coupling", "program": "dft", "known_error": "We have no test on magnets, and in our tests on 54 other crystals with direct gaps over 1.2 eV, it missed the refractive index measured below the gap by 3% on average."}, "notes": ["HSE06 can open a false gap in a magnetic chalcogenide, pnictide or intermetallic compound of V, Cr, Fe, Co or Ni that is really a metal, or make a real gap far too wide: in one of our tests three times the measured one.", "The onsets share the error of HSE06's gap. In our tests on 44 magnetic insulators of 3d metals, HSE06 missed the measured gap, mostly an edge of absorption, by 0.7 eV on average, and was usually too wide.", "The remaining notes are on the crystal's structure and ground state.", "r²SCAN can choose the wrong magnetic order, or give one to a crystal that really has none."], "caution": "Some of these results are doubtful; see the notes after them.", "values": {"refractive_index_at_long_wavelengths": 2.53, "electronic_permittivity": 6.38, "refractive_index_at_589_nm": 2.82, "refractive_index_at_589_nm_by_polarisation": {"across c": 2.81, "along c": 2.86}, "birefringence_at_long_wavelengths": 0.038, "birefringence_at_589_nm": 0.131, "abbe_number": null, "onset_of_direct_absorption_at_1_per_μm_eV": 2.2, "onset_above_band_gap_eV": 0.03, "onset_of_direct_absorption_at_10_per_μm_eV": 2.67, "direct_absorption_at_589_nm_per_μm": 0, "efficiency_of_an_ideal_solar_cell_0.5_μm_thick_by_direct_absorption_percent": 18.0}, "structure": {"cell": {"a": 5.688, "c": 10.59}, "sites": [["Ag", "2a", 0, 0, 0], ["Ag", "2c", 0, 0.5, 0.25], ["Fe", "2b", 0, 0, 0.5], ["Ge", "2d", 0, 0.5, 0.75], ["S", "8g", 0.2086, 0.2564, 0.6264]], "relaxed_in": "r²SCAN", "starting_structure": "a calculated one from the Open Quantum Materials Database"}, "ground_state": {"method": "r²SCAN", "program": "dft", "energy_above_hull_meV_per_atom": 0, "magnetic_order": "antiferromagnetic"}, "notes_on_the_results": {"notes": ["Every transition is moved up by 1.45 eV, which makes the least direct gap 2.20 eV, as in HSE06. The band gap in HSE06 is 2.17 eV, and without phonons nothing is absorbed between the two.", "The transition across r²SCAN's least direct gap is weak: its Kane energy 2|p|²/m is 0.17 eV, as a mean over polarisations (0.03 across c and 0.45 along c). The first transition at that point whose mean Kane energy is 1 eV or more lies 1.37 eV higher.", "Some polarisation reaches 1 per μm at 2.20 eV, and at 2.34 eV all of them do, a spread of 0.15 eV. By axis, it is first reached at 2.24 eV across c and 2.20 eV along c.", "Up to 9 eV, the mean ε₂, smoothed, has peaks of 2.8 at 2.8 eV, 5.3 at 4.4 eV, 6.8 at 7.0 eV and 6.9 at 8.2 eV.", "The mean index rises by 0.2673 from 656 to 486 nm, for an Abbe number of 6.8, which doesn't count, since the crystal absorbs at or near those wavelengths.", "Sunlight (AM1.5G) offers 11.1 mA/cm² above the band gap of 2.17 eV, of which a film 500 nm thick on a mirror, with no reflection at its front, absorbs 10.4. With only the radiative loss of a perfect absorber with that gap, a film's efficiency would be 18.0%. That is as uncertain as the absorption near the edge.", "The shift exceeds the gap that it corrects, so the strength of the absorption near the edge is uncertain. Where that absorption is strong, the index is uncertain too, even at long wavelengths. In a magnet one shift for all transitions is crude, and those within an ion's own shell, which colour many such crystals, are missing.", "The order of its spins splits polarisations that the given structure makes alike, so the spread of the onsets is unsure, and the birefringence may owe something to that order.", "The remaining notes are on the crystal's structure and ground state.", "Without a U, the gap in r²SCAN of a compound with moments on an open d shell can be several times too narrow."]}, "run_times": {"this_property": ["HSE06 single point with band energies (16 atoms, 24 k-points, bands at 6 k-points, spin-polarised): 1.8 min on 16 vCPUs (AMD EPYC).", "r²SCAN single point with independent-particle optics, 2 runs (16 atoms, 128 k-points, spin-polarised): 2.6 min (1 k-point for the optics, 34 empty bands) and 25 min (75 empty bands) on 16 vCPUs (AMD EPYC).", "Together these used 7.8 vCPU-hours."]}}